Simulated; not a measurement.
{"reaction": "Te(SiMe3)Cl → TeCl + SiMe3", "what": "Loss of SiMe3 from chloro(trimethylsilyl)tellurium as a radical, in the gas", "ligands": {"SiMe3": "trimethylsilyl"}, "about": "Each species is calculated as one uncharged molecule in vacuum, in its lowest form found, whatever its form in a real solid, liquid or vapour. Molecules are chosen to fill series, and some have never been made.", "series": ["Loss of SiMe3 from M(SiMe3)Cl as a radical, in the gas", "Loss of X from TeClX as a radical, in the gas", "Loss of SiMe3 from Te(SiMe3)Z as a radical, in the gas"], "method": {"program": "The DFT code, in Gaussian basis sets, with all electrons and scalar relativity (X2C).", "structures": "Shapes, conformers and spins were searched with the learned potential OrbMol-v2. The lowest few of each spin were then relaxed in PBE0-D3(BJ), which also gave the harmonic vibrations. That used x2c-TZVPPall on C and H, and the energies' basis on other atoms.", "energies": "Single points on those structures, each with a search for lower electronic states, in x2c-TZVPPall (quadruple zeta from K on) with added diffuse functions, and with no counterpoise correction. Open shells are unrestricted, and so is a singlet where that lowers it. Each species has the spin that is lowest in ωB97M-V, which is the main method. ωB97M(2) is a double hybrid.", "CCSD(T)": "On restricted Hartree–Fock orbitals, in x2c-TZVPPall, plus MP2's change on going to x2c-QZVPPall with added diffuse functions. Hf to Hg instead have cc-pwCVTZ-PP and cc-pwCVQZ-PP, with core potentials. The valence is correlated, with any shells just under it, and the rest is frozen. It isn't extrapolated to a complete basis.", "thermal_terms": "An ideal gas at 1 bar, of rigid rotors with PBE0-D3(BJ)'s unscaled harmonic vibrations. The entropy of modes under about 100 cm⁻¹ is damped by Grimme's formula. Only one conformer counts, so entropies and free energies of floppy molecules are rough. All the methods share these terms, and the spin–orbit shift.", "charges_and_bond_orders": "Intrinsic charges and spin populations come from the DFT code's own form of intrinsic atomic orbitals, and bond orders are Wiberg–Mayer indices in similar orbitals.", "spin_orbit_coupling": "Its shift is that of self-consistent two-component PBE0, in a triple-zeta basis with spin–orbit core potentials on heavy atoms. A light degenerate radical has its first-order lowering instead, and a free F, Cl or Br atom has its hydride's shift plus that lowering (an atom's from the DFT code's built-in PBE atom)."}, "check_against_measurements": "On 36 measured main-group bond enthalpies (nearly all to H, halogens or alkyls, and none of them to Ga or In), ωB97M-V is off by a mean of 10 kJ/mol (3.1%), and passes the marks that were set beforehand. Its changes between like molecules are 18% off, and 40 of the 40 clear ones have the right sign. The other methods' mean errors are PBE0-D3(BJ) 4.7% on 39, r²SCAN-D4 5.4% on 39, ωB97M(2) 3.3%, CCSD(T) 3.3% on 38. Cases that the two ωB97M functionals were probably fitted to don't count for those.", "check_of_the_search": "Of 139 random reactions that were searched again, with 2.5 times the effort and other random starts, 0 of 263 species and 2 of 32 saddles came out over 4 kJ/mol lower. The largest fall in a barrier was 41 kJ/mol (13%). The reaction enthalpies moved by a mean of 0.1 kJ/mol (0.04%). That leaves out 1 whose repeat hadn't ended.", "doubts": ["TeCl has a degenerate ground state, whose spin–orbit lowering (about 22 kJ/mol to first order) is treated only roughly, and may be missed in part or wholly. Every method shares that error."], "products_less_reactants": {"enthalpy_at_298_K_kJ_per_mol": {"ωB97M-V": 278.3, "PBE0-D3(BJ)": 271.6, "r²SCAN-D4": 260.1, "ωB97M(2)": 283.4, "CCSD(T)": 278.8}, "agreement": "The 5 values agree on its sign. They span 23 kJ/mol, or 8% of ωB97M-V's.", "its_parts_kJ_per_mol": {"ωB97M-V electronic energy": 310.0, "spin–orbit shift": -25.7, "PBE0-D3(BJ) zero-point energy": -6.1, "heating to 298 K": 0.1}, "PBE0-D3(BJ)_entropy_at_298_K_J_per_mol_K": 156, "ωB97M-V_Gibbs_energy_at_1_bar_kJ_per_mol": {"298 K": 232, "500 K": 199, "700 K": 166}, "D3(BJ)_dispersion's_part_of_PBE0's_value_kJ_per_mol": 15.6}, "the_broken_bond_in_PBE0-D3(BJ)": {"ligand": "SiMe3", "distances_Å": {"Te–Si": 2.529}, "bond_order": 0.91, "relaxed_force_constant_N_per_m": 144, "ligand's_intrinsic_charge_e": 0.2, "ligand's_Bader_charge_e": 0.57, "electronic_energy_to_part_the_unrelaxed_fragments_kJ_per_mol": 305, "their_relaxation_afterwards_kJ_per_mol": {"the rest": -1, "the ligand": -1}}, "ceilings_on_the_rate": {"method": "A rough ceiling, as no path was searched: the equilibrium constant, times the rate at which the two products would rejoin if every collision of hard spheres 5 Å across did so, and at most kT/h. A barrier to rejoining, a change of spin or the need to line up makes the real rate lower, perhaps by powers of ten. It's the forward rate alone, in the high-pressure limit, so a small molecule at a reactor's pressure can be far slower, and a surface far faster. The rates aren't checked against measurements, and an error of 10 kJ/mol changes one 8-fold at 300 °C. The methods share their entropies, whose error can be tenfold too, and isn't in the spread.", "200 °C": {"log10_of_the_rate_per_s": {"ωB97M-V": -12.7, "PBE0-D3(BJ)": -11.9, "r²SCAN-D4": -10.7, "ωB97M(2)": -13.3, "CCSD(T)": -12.7}, "spread_across_methods_in_powers_of_ten": 2.6, "in_ωB97M-V": {"set_by": "the products' parting", "ΔH_kJ_per_mol": 277, "log10_of_the_prefactor_of_exp(−ΔH/RT)_per_s": 17.8}}, "300 °C": {"log10_of_the_rate_per_s": {"ωB97M-V": -7.3, "PBE0-D3(BJ)": -6.7, "r²SCAN-D4": -5.7, "ωB97M(2)": -7.8, "CCSD(T)": -7.4}, "spread_across_methods_in_powers_of_ten": 2.1, "in_ωB97M-V": {"set_by": "the products' parting", "ΔH_kJ_per_mol": 275, "log10_of_the_prefactor_of_exp(−ΔH/RT)_per_s": 17.8}}, "400 °C": {"log10_of_the_rate_per_s": {"ωB97M-V": -3.6, "PBE0-D3(BJ)": -3.1, "r²SCAN-D4": -2.2, "ωB97M(2)": -4.0, "CCSD(T)": -3.6}, "spread_across_methods_in_powers_of_ten": 1.8, "in_ωB97M-V": {"set_by": "the products' parting", "ΔH_kJ_per_mol": 274, "log10_of_the_prefactor_of_exp(−ΔH/RT)_per_s": 17.7}}}, "species": [{"species": "Te(SiMe3)Cl", "name": "chloro(trimethylsilyl)tellurium", "formula": "C3H9ClSiTe", "spin": "singlet", "starts_relaxed": {"by the learned potential": 24, "by DFT, until clearly higher": 1}, "in_PBE0-D3(BJ)": {"bonds_to_the_centre": [{"ligand": "SiMe3", "count": 1, "distances_Å": {"Te–Si": 2.529}, "bond_order": 0.91, "relaxed_force_constant_N_per_m": 144, "ligand's_intrinsic_charge_e": 0.2}, {"ligand": "Cl", "count": 1, "distances_Å": {"Te–Cl": 2.355}, "bond_order": 0.87, "relaxed_force_constant_N_per_m": 219, "ligand's_intrinsic_charge_e": -0.34}], "angles_degrees": {"Cl–Te–Si": [93]}, "centre's_charge_e": {"intrinsic": 0.14, "Bader": -0.08}, "dipole_moment_D": 3.24, "highest_filled_level_eV": -6.19, "orbital_gap_eV": 3.9, "zero_point_energy_kJ_per_mol": 295.9, "entropy_at_298_K_J_per_mol_K": 434, "strongest_harmonic_infrared_bands_[cm⁻¹,km/mol]": [[367, 21], [758, 21], [860, 285], [868, 57], [1272, 78]], "atoms_Å": "Te 0.000 0.000 0.000; C -1.507 -2.466 -2.114; Si -1.561 -0.615 -1.892; C -3.245 -0.023 -1.331; C -0.985 0.264 -3.432; H -1.878 -2.979 -1.226; H -0.483 -2.798 -2.297; H -2.120 -2.762 -2.970; H -3.560 -0.519 -0.411; H -3.259 1.056 -1.167; H -3.984 -0.253 -2.104; H -1.051 1.347 -3.315; H 0.053 0.008 -3.652; H -1.598 -0.032 -4.288; Cl 1.878 -0.893 -1.106"}}, {"species": "TeCl", "name": "tellurium monochloride", "formula": "ClTe", "spin": "doublet", "⟨S²⟩_in_ωB97M-V": 0.753, "starts_relaxed": {"by the learned potential": 8, "by DFT, until clearly higher": 1}, "in_PBE0-D3(BJ)": {"bonds_to_the_centre": [{"ligand": "Cl", "count": 1, "distances_Å": {"Te–Cl": 2.31}, "bond_order": 1.04, "relaxed_force_constant_N_per_m": 254, "ligand's_intrinsic_charge_e": -0.27}], "centre's_charge_e": {"intrinsic": 0.27, "Bader": 0.44}, "centre's_intrinsic_spin_population": 0.92, "dipole_moment_D": 1.35, "highest_filled_level_eV": -6.43, "orbital_gap_eV": 2.1, "zero_point_energy_kJ_per_mol": 2.4, "entropy_at_298_K_J_per_mol_K": 253, "strongest_harmonic_infrared_bands_[cm⁻¹,km/mol]": [[394, 27]], "atoms_Å": "Te 0.000 0.000 0.000; Cl -0.025 -2.109 0.943"}}, {"species": "SiMe3", "name": "trimethylsilyl radical", "formula": "C3H9Si", "smiles": "C[Si](C)C", "spin": "doublet", "⟨S²⟩_in_ωB97M-V": 0.751}], "run_times": ["search over shapes, conformers and spins, with the learned potential OrbMol-v2, 3 runs (2 to 15 atoms): 8 to 54 s each on 4 vCPUs (AMD EPYC).", "PBE0-D3(BJ) relaxations and vibrations, in the DFT code (15 atoms): 130 s on 8 vCPUs (AMD EPYC).", "single points in four functionals, with PBE0's charges and bond orders, in the DFT code (15 atoms): 287 s on 8 vCPUs (Intel Xeon).", "PBE0-D3(BJ) relaxations and vibrations, in the DFT code, 2 runs (2 to 13 atoms): 36 to 47 s each on 4 vCPUs (AMD EPYC).", "single points in four functionals, with PBE0's charges and bond orders, in the DFT code, 2 runs (2 to 13 atoms): 38 to 40 s each on 4 vCPUs (AMD EPYC).", "PBE0 single points without and with spin–orbit coupling, in the DFT code, 3 runs (2 to 15 atoms): 13 to 29 s each on 4 vCPUs (AMD EPYC).", "CCSD(T) in a triple-zeta basis, and MP2 in a quadruple-zeta one, in the DFT code, 2 runs (13 to 15 atoms): 49 to 163 s each on 16 vCPUs (AMD EPYC).", "CCSD(T) in a triple-zeta basis, and MP2 in a quadruple-zeta one, in the DFT code (2 atoms): 16 s on 4 vCPUs (AMD EPYC).", "PBE0-D3(BJ) single points of the two unrelaxed fragments, in the DFT code (2 atoms): 11 s on 4 vCPUs (AMD EPYC)."]}